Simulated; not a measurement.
{"formula": "Hg2SeS", "space_group": "P-4m2", "property": "plasma frequency and Fermi velocity", "method": {"name": "r²SCAN+rVV10", "program": "The DFT code and BoltzTraP2 26.3.1", "known_error": "In our tests on 28 metals, its plasma frequencies missed the measured ones by 13% in the median and were mostly too high, most of all in the magnets Fe and FeSn, at 1.7 and 2.6 times the measured."}, "caution": "Some of these results are doubtful; see the notes after them.", "values": {"plasma_frequency_eV": null, "rms_fermi_velocity_1e5_m_per_s": null, "resistivity_times_mean_free_path_1e-16_ohm_m2": null}, "structure": {"cell": {"a": 4.255, "c": 6.024}, "sites": [["Hg", "2g", 0, 0.5, 0.2624], ["Se", "1a", 0, 0, 0], ["S", "1c", 0.5, 0.5, 0.5]], "relaxed_in": "r²SCAN+rVV10", "starting_structure": "a calculated one from the Materials Project"}, "ground_state": {"method": "r²SCAN+rVV10", "program": "dft", "energy_above_hull_meV_per_atom": 38, "magnetic_order": "none"}, "notes_on_the_results": {"notes": ["BoltzTraP2 interpolated the bands from 2952 irreducible k-points. The sums over the Fermi surface are at 300 K, without spin–orbit coupling. The plasma frequency is Drude's, unscreened. All electrons are taken to have one mean free path λ, which isn't calculated. Correlations that make electrons heavier are left out. The figures below failed a check, so they are only a guide, and aren't given as values.", "The plasma frequency is 0.21 eV in the ab plane and 0.19 along c, with a root mean square of 0.20. The root-mean-square velocity is 3.28 × 10⁵ m/s. On their own k-mesh, these sums have 0.004 states per eV and atom at the Fermi level.", "The resistivity times λ is 4700 × 10⁻¹⁶ Ω m² in the ab plane and 5200 along c, with a harmonic mean of 4900. A product of over 999 isn't given as a value, since it is only rough, and the k-mesh's noise can make it far too low.", "With under 0.02 states per eV and atom at the Fermi level the sums are unsure, since the k-meshes may miss or misjudge such small pockets of carriers. The valence and conduction bands overlap by next to nothing, if at all, so the number of carriers depends strongly on the temperature.", "A plasma frequency under 0.2 eV may be mostly the k-mesh's noise.", "The remaining notes are on the crystal's structure and ground state.", "The ground state's bands, in r²SCAN+rVV10, touch or overlap only slightly, and that functional can close a real gap."]}, "run_times": {"this_property": ["r²SCAN+rVV10 single point with band energies, 8 runs (4 atoms, 392 k-points): from 10 s (bands at 320 k-points) to 34 s (bands at 1,152 k-points) on 4 vCPUs, summing to 2.8 min.", "r²SCAN+rVV10 single point with band energies (4 atoms, 392 k-points, bands at 2,952 k-points): 4 s on one H100 GPU.", "BoltzTraP2, band interpolation and Boltzmann transport, 5 runs (4 atoms, 3 bands): from 1 s (75 irreducible k-points) to 49 s (2,952 irreducible k-points) on 4 vCPUs (AMD EPYC), summing to 60 s.", "Together these used 15 vCPU-minutes and 4 s of an H100."]}}